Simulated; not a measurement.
{"formula": "Ti2ON", "space_group": "P4/mmm", "property": "barrier to an atom's migration", "of": {"atom": "O", "mechanism": "vacancy", "path": "the easiest"}, "method": {"name": "a search for hops in the learned potential PET-OMat, which gave no path to be calculated in r²SCAN", "program": "UPET 0.3.1 and ASE 3.30", "known_error": "Nonmetals' vacancies in metals weren't tested against measurements, but plain r²SCAN missed 15 measured barriers of other vacancies by 0.12 eV on average; none of those tests was on a magnet."}, "notes": ["Within one search, any second potential only recalculates the energies, with no atom moved, and its figures aren't given here."], "caution": "Some of these results are doubtful; see the notes after them.", "values": {"barrier_eV": null}, "structure": {"cell": {"a": 3, "c": 4.247}, "sites": [["Ti", "1a", 0, 0, 0], ["Ti", "1d", 0.5, 0.5, 0.5], ["O", "1b", 0, 0, 0.5], ["N", "1c", 0.5, 0.5, 0]], "relaxed_in": "r²SCAN", "starting_structure": "an ordered model of a disordered alloy, made by putting other elements into a structure from the Materials Project or the Crystallography Open Database and relaxing it with the learned potential PET-OMat"}, "ground_state": {"method": "r²SCAN", "program": "dft", "energy_above_hull_meV_per_atom": 130, "magnetic_order": "antiferromagnetic", "kind_of_order_is_decided_in_this_method": false}, "notes_on_the_results": {"notes": ["No barrier is given, since the perfect crystal is unstable in the learned potential PET-OMat: relaxed from small random shifts, its atoms end up to 0.2 Å from their sites, and its energy falls by 11 meV per atom, which is too far for the search to follow hops between those sites. That rests on structures that the potential relaxed and DFT didn't.", "The remaining notes are on the crystal's structure and ground state.", "The magnetic order is undecided, since the lowest states are too close to rank with confidence. Only some starts reach its moments, and DFT often gives such a metal moments that the real one lacks, so this one's may not be real."]}, "run_times": {"this_property": ["The learned potential PET-OMat, relaxations and nudged elastic bands for a vacancy's hops, unfinished (63 atoms): 16 s on 16 vCPUs (Intel Xeon)."]}}